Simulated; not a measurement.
{"subject": "Diffusion of one Ni adatom at a B step (with a triangular microfacet) of Au(111)", "series": ["Adatoms at a B step (with a triangular microfacet) of Au(111), in which the adatom changes", "Ni adatoms at a B step (with a triangular microfacet) of metals' close-packed faces, in which the substrate's metal changes"], "substrate": "The cell has Au₉₆ and one adatom, in 11.60 × 13.60 Å at 90°, and is 25.6 Å high. It was cut from the fcc crystal (a = 4.101 Å in r²SCAN+rVV10), with close-packed rows along x, and its lowest 48 atoms are held. The slab is the vicinal (3 3 2) face, whose straight steps have no kinks and lie only five or six rows apart. The clean slab was relaxed in each semilocal method, also from one random shake, which found nothing lower by over 0.02 eV. No other reconstruction was tried, whatever the real face does.", "method": {"r²SCAN+rVV10": "Plane-wave PAW in the DFT code, with a cutoff of 510 eV (the middle of a smooth one), 3 × 3 k-points centred on Γ, Gaussian smearing of 0.15 eV extrapolated to zero, and a dipole correction. Spin is collinear, with a free moment. Each site and saddle is converged to 0.03 eV/Å on DFT's own forces, and each saddle's DFT curvature along its path is negative or nearly zero, unless a doubt says otherwise. Forces had an SCF tolerance of 1e-6 eV an atom, which is looser than the default. Each energy had the default, and the program's search for lower electronic states.", "PBEsol": "Converged in the same way at its own lattice constant (-0.4%), with a cutoff of 420 eV. r²SCAN+rVV10's points didn't give its barriers, so it had a search of its own, from those paths.", "RPBE": "Converged in the same way at its own lattice constant (+2.4%), with a cutoff of 420 eV. Its points began at r²SCAN+rVV10's, and it had no search of its own for other sites or paths.", "search": "The learned potential PET-OMat-S v1.0.0 and then PET-MAD-S v1.6.0, corrected to this case's 31 r²SCAN+rVV10 points, proposed the structures. From 19 unlike places it found 5 sites and traced 4 paths between sites, and 3 exchanges with one surface atom, of which DFT followed the lowest if it came within about 0.6 eV of the hops. Every energy here is DFT's, but which sites a saddle joins, and the stability of each point in other directions, rest on that corrected potential.", "left_out": "The energies have no zero-point or thermal part, and no spin–orbit coupling. The cell is neutral, and the surface has no defects but those named."}, "known_errors": ["Against 5 measured barriers along steps, r²SCAN+rVV10's median error is 35% (0.27 eV), and against 10 measured Ehrlich–Schwoebel barriers it is 0.15 eV (120% of their mean size), with 0.68 eV the worst. PBEsol's are 39% and 136%, and RPBE's 30% and 98%. Always guessing the median measured value would err by 18% and 0.05 eV (44%), so both miss our marks. It was noticed afterwards that one measured descent probably counts from a trap at the step's brink. Counted so, r²SCAN+rVV10's median error falls to 0.10 eV (85%), which still misses. Real steps have kinks, at which descent can be easier. On flat faces, mostly of metals, r²SCAN+rVV10's barriers have a median error of 26% against 87 measurements, which misses our mark of 20%.", "Against 26 measured adsorption energies of metal atoms, nearly all on metals, r²SCAN+rVV10's median error is 26% (0.53 eV; always guessing the measured median gives 15%), and it binds too strongly in 21. That misses our mark of 10%.", "A harder search from other starts, begun on another potential, was made for 7 random cases of this sort (1 slower one had not ended, and may do worse). It changed none of 27 barriers by over 0.03 eV, and 1 more had a value in only one of the searches. Rearranged structures are only met by chance, and it met one over 0.1 eV below the usual search's lowest in none of those cases.", "In 4 random cases at steps, one more layer with a finer k-mesh and more vacuum changed barriers by a mean of 0.02 eV (4% of their mean size) and at most 0.05 eV, and adsorption energies by a mean of 0.01 eV (1% or less of their mean size) and at most 0.01 eV. It changed one case's Ehrlich–Schwoebel barriers by more, from +0.09 to -0.06 eV by a hop, and from -0.07 to -0.16 by exchange. Wider terraces weren't tried. "], "meanings": "An adsorption energy is from the clean slab and the free atom, and is negative where the atom binds. The terrace's hop runs along the step, between the first and second rows behind the edge's own. A barrier for descending counts from the lowest site at the brink, or from the terrace's if the brink has none. An Ehrlich–Schwoebel barrier is the descent's saddle less that of the terrace's hop. In an exchange the adatom takes the place of an atom of the edge, and pushes it out to the step's foot. Exchange on the terrace and along the foot isn't covered, though on some (100) faces it is the terrace's easier move.", "doubts": ["Some of these results are doubtful; see the notes after them."], "energies_eV": {"barrier for hopping on the terrace": {"r²SCAN+rVV10": 0.113, "PBEsol": 0.127, "RPBE": 0.115}, "barrier for hopping along the step's foot": {"r²SCAN+rVV10": 0.302, "PBEsol": 0.392, "RPBE": 0.293}, "barrier for descending by a hop": {"r²SCAN+rVV10": 0.438, "PBEsol": 0.628, "RPBE": 0.487}, "Ehrlich–Schwoebel barrier, by a hop": {"r²SCAN+rVV10": 0.263, "PBEsol": 0.383, "RPBE": 0.288}, "barrier for descending by exchange": {"r²SCAN+rVV10": 0.106, "PBEsol": 0.221, "RPBE": 0.123}, "Ehrlich–Schwoebel barrier, by exchange": {"r²SCAN+rVV10": -0.068, "PBEsol": -0.024, "RPBE": -0.077}, "energy at the step's foot, from the terrace": {"r²SCAN+rVV10": -0.711, "PBEsol": -0.812, "RPBE": -0.557}, "adsorption energy at the step's foot": {"r²SCAN+rVV10": -3.755, "PBEsol": -4.27, "RPBE": -3.012}}, "not_found": ["The adsorption energy in the rearranged structure isn't given in r²SCAN+rVV10, as a structure that it uses has a whole endless row of the surface slid along, which only so small a cell allows."], "agreement_between_methods": ["The barrier for hopping along the step's foot spans 0.099 eV among these 3 methods, or 30% of their mean size.", "The adsorption energy at the step's foot spans 1.258 eV among these 3 methods, or 34% of their mean size.", "Of descent by a hop and descent by exchange, descent by exchange is lower in r²SCAN+rVV10, PBEsol and RPBE.", "They agree on the sign of each energy that more than one of them gives."], "rates_per_second": {"about": "At 25, 100, 250 and 400 °C, for crossing one copy of that saddle from the site that its barrier counts from, by transition-state theory with no tunnelling or recrossing. Every method takes r²SCAN+rVV10's prefactors, which treat the adatom alone, on a held slab, as a quantum harmonic oscillator. The prefactors haven't been checked against measurements, and an error of 0.1 eV in a barrier changes a rate 49-fold at 25 °C and 5.6-fold at 400 °C.", "hopping on the terrace": {"prefactor": "1.6e12, 1.6e12, 1.6e12, 1.6e12 (from vibrations of 1.7, 4.5 and 5.9 THz at the site, and 4.9 and 5.9 THz across the saddle)", "note": "The barrier is under 3 kT from 250 °C in r²SCAN+rVV10, PBEsol and RPBE. The motion is then no longer by separate hops, and the rate is only a scale.", "r²SCAN+rVV10": "1.9e10, 4.6e10, 1.3e11, 2.2e11", "PBEsol": "1.1e10, 3.0e10, 9.3e10, 1.7e11", "RPBE": "1.8e10, 4.4e10, 1.2e11, 2.1e11", "fastest_over_slowest": "1.7, 1.5, 1.4, 1.3"}, "hopping along the step's foot": {"prefactor": "2.4e12, 2.4e12, 2.4e12, 2.4e12 (from vibrations of 2.9, 4.6 and 5.5 THz at the site, and 4.9 and 6.1 THz across the saddle)", "r²SCAN+rVV10": "1.9e7, 2.0e8, 2.9e9, 1.3e10", "PBEsol": "5.6e5, 1.2e7, 4.0e8, 2.8e9", "RPBE": "2.7e7, 2.6e8, 3.6e9, 1.5e10", "fastest_over_slowest": "47, 22, 9, 5.5"}, "descending by a hop": {"prefactor": "3.3e12, 3.3e12, 3.3e12, 3.3e12 (from vibrations of 3.7, 3.9 and 6.0 THz at the site, and 4.6 and 5.8 THz across the saddle)", "r²SCAN+rVV10": "1.3e5, 4.0e6, 2.0e8, 1.7e9", "PBEsol": "8.1e1, 1.1e4, 2.9e6, 6.6e7", "RPBE": "1.9e4, 8.8e5, 6.7e7, 7.4e8", "fastest_over_slowest": "1.6e3, 3.7e2, 68, 26"}, "descending by exchange": {"prefactor": "1.6e12, 1.6e12, 1.6e12, 1.6e12 (assumed to be that for hopping on the terrace, so these rates may be tenfold off or more)", "note": "The barrier is under 3 kT from 250 °C in r²SCAN+rVV10 and RPBE. The motion is then no longer by separate hops, and the rate is only a scale.", "r²SCAN+rVV10": "2.5e10, 5.8e10, 1.5e11, 2.5e11", "PBEsol": "2.9e8, 1.6e9, 1.2e10, 3.5e10", "RPBE": "1.3e10, 3.4e10, 1.0e11, 1.9e11", "fastest_over_slowest": "88, 36, 13, 7.3"}}, "sites_and_saddles_in_r²SCAN+rVV10": {"terrace site": {"nearest_neighbours_A": "2 Au at 2.45, 1 Au at 2.73, 1 Au at 2.77", "distance_beyond_the_edge's_row_A": -4.9, "height_over_the_edge's_row_A": 1.9, "most_displaced_atom_of_the_slab": "Au, by 0.29 Å", "adatom's_Bader_charge_e": 0.43, "adatom's_Hirshfeld_moment_muB": 1.14, "cell's_moment_muB": 1.2, "change_in_the_work_function_eV": -0.29, "atoms_around_the_adatom_A": "Ni 0.00 0.00 0.00; Au -1.65 0.39 -1.77; Au 1.65 0.39 -1.77; Au 0.00 -1.95 -1.92; Au 0.00 2.57 -1.03; Au -2.94 -2.04 -2.10; Au 2.94 -2.04 -2.10"}, "saddle on the terrace": {"energy_over_the_terrace_site_eV": 0.113, "nearest_neighbours_A": "2 Au at 2.44, 2 Au at 2.80", "distance_beyond_the_edge's_row_A": -3.59, "height_over_the_edge's_row_A": 1.89, "most_displaced_atom_of_the_slab": "Au, by 0.30 Å", "adatom's_Bader_charge_e": 0.44, "adatom's_Hirshfeld_moment_muB": 1.17, "cell's_moment_muB": 1.21, "change_in_the_work_function_eV": -0.31, "adatom's_rough_share_of_the_motion_along_the_path": 0.94, "atoms_around_the_adatom_A": "Ni 0.00 0.00 0.00; Au -0.83 1.68 -1.56; Au 0.89 -1.05 -2.02; Au 2.10 1.36 -1.25; Au -2.02 -0.88 -1.74; Au -0.67 -3.34 -2.31; Au 0.77 3.90 -1.22; Au -0.63 0.39 -4.13; Au -3.65 1.48 -1.45"}, "site at the brink": {"energy_over_the_terrace_site_eV": -0.062, "nearest_neighbours_A": "1 Au at 2.47, 1 Au at 2.48, 1 Au at 2.49", "distance_beyond_the_edge's_row_A": -0.68, "height_over_the_edge's_row_A": 1.89, "most_displaced_atom_of_the_slab": "Au, by 0.11 Å", "adatom's_Bader_charge_e": 0.4, "adatom's_Hirshfeld_moment_muB": 1.17, "cell's_moment_muB": 1.29, "change_in_the_work_function_eV": -0.34, "atoms_around_the_adatom_A": "Ni 0.00 0.00 0.00; Au -0.03 -1.49 -1.97; Au 1.49 1.05 -1.68; Au -1.54 1.02 -1.67; Au 2.87 -1.42 -1.95; Au -2.94 -1.43 -1.95"}, "saddle of the descent by a hop": {"energy_over_the_terrace_site_eV": 0.376, "nearest_neighbours_A": "2 Au at 2.44", "distance_beyond_the_edge's_row_A": 1.0, "height_over_the_edge's_row_A": 1.68, "most_displaced_atom_of_the_slab": "Au, by 0.13 Å", "adatom's_Bader_charge_e": 0.37, "adatom's_Hirshfeld_moment_muB": 1.29, "cell's_moment_muB": 1.29, "change_in_the_work_function_eV": -0.35, "adatom's_rough_share_of_the_motion_along_the_path": 0.96, "atoms_around_the_adatom_A": "Ni 0.00 0.00 0.00; Au 1.56 -0.69 -1.75; Au -1.56 -0.69 -1.75; Au 0.00 -3.06 -2.07; Au 0.00 0.91 -3.61; Au 2.92 -3.11 -2.08; Au -2.92 -3.11 -2.08; Au 2.91 0.92 -3.66; Au -2.91 0.92 -3.66"}, "saddle of the descent by exchange": {"energy_over_the_terrace_site_eV": 0.045, "nearest_neighbours_A": "1 Au at 2.42, 1 Au at 2.46, 1 Au at 2.58, 1 Au at 2.75", "distance_beyond_the_edge's_row_A": -0.93, "height_over_the_edge's_row_A": 1.54, "most_displaced_atom_of_the_slab": "Au, by 0.80 Å", "adatom's_Bader_charge_e": 0.44, "adatom's_Hirshfeld_moment_muB": 1.18, "cell's_moment_muB": 1.21, "change_in_the_work_function_eV": -0.19, "adatom's_rough_share_of_the_motion_along_the_path": 0.3, "atoms_around_the_adatom_A": "Ni 0.00 0.00 0.00; Au -0.51 1.97 -1.31; Au 1.18 -1.47 -1.58; Au -1.70 -1.24 -1.50; Au 2.21 1.08 -1.23; Au -3.19 1.15 -1.30; Au -0.36 0.26 -3.77"}, "site at the step's foot": {"energy_over_the_terrace_site_eV": -0.711, "nearest_neighbours_A": "1 Au at 2.45, 4 Au at 2.64", "distance_beyond_the_edge's_row_A": 2.36, "height_over_the_edge's_row_A": -0.3, "most_displaced_atom_of_the_slab": "Au, by 0.41 Å", "adatom's_Bader_charge_e": 0.43, "adatom's_Hirshfeld_moment_muB": 1.01, "cell's_moment_muB": 1.04, "change_in_the_work_function_eV": -0.06, "atoms_around_the_adatom_A": "Ni 0.00 0.00 0.00; Au 0.00 -0.89 -2.28; Au 1.42 -2.22 -0.05; Au 1.43 1.68 -1.45; Au -1.43 1.68 -1.44; Au -1.43 -2.22 -0.05; Au 2.91 -0.69 -1.93; Au -2.91 -0.69 -1.93"}, "saddle along the step's foot": {"energy_over_the_terrace_site_eV": -0.409, "nearest_neighbours_A": "1 Au at 2.47, 1 Au at 2.50, 1 Au at 2.59, 1 Au at 2.60", "distance_beyond_the_edge's_row_A": 2.28, "height_over_the_edge's_row_A": -0.23, "most_displaced_atom_of_the_slab": "Au, by 0.24 Å", "adatom's_Bader_charge_e": 0.44, "adatom's_Hirshfeld_moment_muB": 1.11, "cell's_moment_muB": 1.12, "change_in_the_work_function_eV": -0.1, "adatom's_rough_share_of_the_motion_along_the_path": 0.59, "atoms_around_the_adatom_A": "Ni 0.00 0.00 0.00; Au -0.06 -2.47 -0.01; Au -0.05 1.85 -1.68; Au 1.43 -0.71 -2.04; Au -1.52 -0.69 -1.99; Au 2.81 -2.32 -0.14; Au 2.84 1.75 -1.65; Au -2.94 -2.33 -0.13; Au -2.96 1.76 -1.65"}, "rearranged structure": {"energy_over_the_terrace_site_eV": -0.736, "nearest_neighbours_A": "1 Au at 2.51, 2 Au at 2.60, 1 Au at 2.80, 3 Au at 2.81, 1 Au at 2.82", "distance_beyond_the_edge's_row_A": 3.28, "height_over_the_edge's_row_A": -1.92, "most_displaced_atom_of_the_slab": "Au, by 1.75 Å, with its neighbours 1 Au at 2.72, 1 Au at 2.74, 1 Au at 2.75, 1 Ni at 2.81, 1 Au at 2.82, 1 Au at 2.83, 1 Au at 2.96, 1 Au at 3.00, 1 Au at 3.01 Å", "adatom's_Bader_charge_e": 0.46, "adatom's_Hirshfeld_moment_muB": 0.93, "cell's_moment_muB": 0.91, "change_in_the_work_function_eV": 0.1, "atoms_around_the_adatom_A": "Ni 0.00 0.00 0.00; Au -0.02 -2.28 -1.06; Au 1.42 2.16 0.19; Au -1.43 2.16 0.19; Au -0.01 1.55 -2.34; Au 1.49 -2.07 1.17; Au 2.79 -0.17 -0.26; Au -2.80 -0.17 -0.27; Au -1.50 -2.07 1.19; Au 1.49 -0.82 -2.84; Au -1.52 -0.81 -2.85; Au 2.90 1.64 -2.44; Au -2.92 1.64 -2.44"}}, "clean_surface": {"work_function_eV": {"r²SCAN+rVV10": 5.19, "PBEsol": 5.21, "RPBE": 4.96}}, "free_atom": {"moment_muB": {"r²SCAN+rVV10": 2.0, "PBEsol": 2.0, "RPBE": 2.0}}, "notes_on_the_results": {"doubts": ["The search met a structure in which the atom has gone beneath the surface, or displaced or reacted with its atoms, and which is 0.02 eV lower in r²SCAN+rVV10. So any barriers are those of a metastable adatom, and the barrier to that structure, which wasn't calculated, may be lower.", "At the rearranged structure an atom far from the adatom has moved by 1.6 Å, so its energy probably depends on the cell's size."]}, "run_times": ["r²SCAN+rVV10 relaxation of a bulk metal in the DFT code (1 atoms): 8 s on 8 vCPUs (AMD EPYC).", "r²SCAN+rVV10 relaxation of a clean slab (96 atoms): 1,033 s on 16 vCPUs (Intel Xeon).", "search for sites and paths on the learned potential PET-OMat-S v1.0.0 (97 atoms): 276 s on 8 vCPUs (AMD EPYC).", "r²SCAN+rVV10 single points that steer the search in the DFT code, 8 runs (97 atoms): 19 to 74 s each on one H100.", "search for sites and paths on the learned potential PET-MAD-S v1.6.0, corrected to the DFT points so far, 7 runs (97 atoms): 177 to 592 s each on 8 vCPUs (AMD EPYC, Intel Xeon).", "r²SCAN+rVV10 points that settle a minimum, and its search for lower states, in the DFT code, 5 runs (97 atoms): 63 to 121 s each on one H100.", "r²SCAN+rVV10 points that settle a saddle, and its search for lower states, in the DFT code, 4 runs (97 atoms): 117 to 393 s each on one H100.", "r²SCAN+rVV10 single point of a clean slab, with the search for lower states, in the DFT code (96 atoms): 1,977 s on 16 vCPUs (Intel Xeon 6975P-C).", "r²SCAN+rVV10 states of a free atom in the DFT code (1 atoms): 150 s on 8 vCPUs (AMD EPYC).", "r²SCAN+rVV10 single points for the adatom's vibrations in the DFT code, 6 runs (97 atoms): 85 to 171 s each on one H100.", "PBEsol relaxation of a bulk metal in the DFT code (1 atoms): 7 s on 8 vCPUs (AMD EPYC).", "PBEsol relaxation of a clean slab, 2 runs (96 atoms): 101 to 1,015 s each on 16 vCPUs (Intel Xeon, Intel Xeon 6975P-C).", "PBEsol single point of a clean slab, with the search for lower states, in the DFT code (96 atoms): 1,478 s on 16 vCPUs (Intel Xeon).", "PBEsol states of a free atom in the DFT code (1 atoms): 58 s on 8 vCPUs (AMD EPYC).", "PBEsol points that settle a minimum, and its search for lower states, in the DFT code, 5 runs (97 atoms): 32 to 57 s each on one H100.", "PBEsol points that settle a saddle, and its search for lower states, in the DFT code, 4 runs (97 atoms): 46 to 72 s each on one H100.", "PBEsol single points that steer the search in the DFT code, 3 runs (97 atoms): 17 to 18 s each on one H100.", "RPBE relaxation of a bulk metal in the DFT code (1 atoms): 7 s on 8 vCPUs (AMD EPYC).", "RPBE relaxation of a clean slab, 2 runs (96 atoms): 78 to 1,030 s each on 16 vCPUs (AMD EPYC, Intel Xeon Platinum 8488C).", "RPBE single point of a clean slab, with the search for lower states, in the DFT code (96 atoms): 596 s on 16 vCPUs (Intel Xeon).", "RPBE states of a free atom in the DFT code (1 atoms): 18 s on 8 vCPUs (AMD EPYC).", "RPBE points that settle a minimum, and its search for lower states, in the DFT code, 3 runs (97 atoms): 39 to 50 s each on one H100.", "RPBE points that settle a saddle, and its search for lower states, in the DFT code, 4 runs (97 atoms): 51 to 73 s each on one H100."]}